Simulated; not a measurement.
{"formula": "Na2PmAcTe4", "space_group": "P2/m", "property": "refractive index and optical absorption", "method": {"name": "r²SCAN+rVV10 by independent particles, moved to HSE06's gap, without excitons, local fields, phonons or spin–orbit coupling", "program": "our DFT code", "known_error": "We have no test with 4f electrons held in the core, and in our tests on 54 other crystals with direct gaps over 1.2 eV, it missed the refractive index measured below the gap by 3% on average."}, "notes": ["If p, d or f levels of Te form a band edge, spin–orbit coupling mixes them, which can brighten a weak or forbidden transition, though not one that parity forbids, and can shrink the spread between polarisations. The 4f electrons of Pm are held in the core, so every transition from or to them is missing, and the real crystal can absorb light below these onsets.", "The onsets share the error of HSE06's gap. In our tests on six semiconductors with 4f electrons in the core, HSE06's gap was narrower than the measured one, mostly an edge of absorption, by 0.35 eV on average and by up to 0.6.", "The remaining notes are on the crystal's structure and ground state.", "Pm is calculated as trivalent, with its 4f electrons held in the core, so their moment and levels are left out. Its PAW file is pslibrary's, regenerated with an added f projector that was set by agreement with VASP.", "The gap in r²SCAN+rVV10 is typically 20 to 30% too narrow, by our tests.", "With spin–orbit coupling a gap in r²SCAN+rVV10 is usually too narrow, so it needn't be nearer the real one than the gap without.", "The ground state's values with spin–orbit coupling are our DFT code's without it, plus the changes that VASP finds in r²SCAN, since our DFT code can't add it with our PAW files that hold 4f electrons in the core."], "caution": "Some of these results are doubtful; see the notes after them.", "values": {"refractive_index_at_long_wavelengths": 2.56, "electronic_permittivity": 6.57, "refractive_index_at_589_nm": 2.88, "refractive_index_at_589_nm_by_polarisation": {"perpendicular to the bc plane": 2.74, "along c": 2.95, "along b": 2.96}, "birefringence_at_long_wavelengths": 0.13, "birefringence_at_589_nm": 0.222, "abbe_number": null, "onset_of_direct_absorption_at_1_per_μm_eV": 2.69, "onset_above_band_gap_eV": 0.7, "onset_of_direct_absorption_at_10_per_μm_eV": 2.81, "direct_absorption_at_589_nm_per_μm": 0.057, "efficiency_of_an_ideal_solar_cell_0.5_μm_thick_by_direct_absorption_percent": 8.3}, "structure": {"cell": {"a": 7.902, "b": 4.617, "c": 8.014, "beta": 109.7}, "sites": [["Na", "1a", 0, 0, 0], ["Na", "1f", 0, 0.5, 0.5], ["Pm", "1e", 0.5, 0.5, 0], ["Ac", "1g", 0.5, 0, 0.5], ["Te", "2m", 0.2565, 0, 0.7632], ["Te", "2n", 0.2496, 0.5, 0.2378]], "relaxed_in": "r²SCAN+rVV10", "starting_structure": "a calculated one from the Alexandria database"}, "ground_state": {"method": "r²SCAN+rVV10", "program": "our DFT code", "energy_above_hull_meV_per_atom": 9, "magnetic_order_without_4f_moments": "none"}, "notes_on_the_results": {"notes": ["Every transition is moved up by 0.33 eV, which makes the least direct gap 2.02 eV, as in HSE06. The band gap in HSE06 is 1.99 eV, and without phonons nothing is absorbed between the two.", "The transition across r²SCAN+rVV10's least direct gap, at Γ, is weak: its Kane energy 2|p|²/m is 0.08 eV, as a mean over polarisations. That is summed over the 3 transitions within about 0.03 eV of the lowest. The first transition at that point whose mean Kane energy is 1 eV or more lies 0.79 eV higher.", "Direct absorption that is under 1 per μm, but can still matter in a thick piece, begins at the least direct gap of 2.02 eV.", "Some polarisation reaches 1 per μm at 2.63 eV, and at 2.74 eV all of them do, a spread of 0.11 eV. The first polarisation lies along b and the last nearly perpendicular to the bc plane, 90° apart.", "Up to 9 eV, the mean ε₂, smoothed by 0.1 eV, has peaks of 9.9 at 3.2 eV and 11 at 5.6 eV.", "Light of 589 nm lies above the direct gap, so the index there is the real part of a complex one, which we haven't tested and which can change fast with the wavelength. The mean index rises by 0.4137 from 656 to 486 nm, for an Abbe number of 4.6, which doesn't count, since the crystal absorbs at or near those wavelengths.", "Sunlight (AM1.5G) offers 14.8 mA/cm² above the band gap of 1.99 eV, of which a film 500 nm thick on a mirror, with no reflection at its front, absorbs 5.4. With only the radiative loss of a perfect absorber with that gap, a film's efficiency would be 8.3%.", "Spin–orbit coupling, which is left out, narrows the least direct gap by an estimated 0.27 eV, and may move the onsets by as much. The absorption at 589 nm could then be much stronger.", "The remaining notes are on the crystal's structure and ground state.", "The ground state's band edges weren't searched for again with spin–orbit coupling, so its gap with that may be too wide."]}, "run_times": {"this_property": ["Our DFT code, HSE06 single point with band energies (8 atoms, 45 k-points, bands at 8 k-points): 8.1 min on 16 vCPUs (Intel Xeon).", "Our DFT code, r²SCAN+rVV10 single point with independent-particle optics, 2 runs (8 atoms, 54 k-points): 46 s (1 k-point for the optics, 34 empty bands) and 18 min (65 empty bands, k·p interpolation between the k-points) on 4 vCPUs (Intel Xeon).", "Together these used 3.4 vCPU-hours."]}}